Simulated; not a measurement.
{"formula": "Ca2MnSbO6", "space_group": "P-1", "property": "Bader charges", "method": {"name": "r²SCAN+U (U = 1.7 eV on Mn), with Bader's analysis of the density", "program": "our DFT code", "known_error": "In our tests on over 100 crystals, our DFT code's and VASP's mean charges of an element differed by 0.01 e in the median, and by about 0.3 e at most, in perchlorates, where our DFT code's match a calculation with all the electrons."}, "notes": ["A Bader charge is not an oxidation state: in a salt it's usually smaller, and in an alloy it also counts how the atoms share the space.", "Our own script averages the atoms' charges, and gives any maximum of the density on a bond between two like atoms of a non-metal or metalloid to those atoms.", "The values leave out spin–orbit coupling.", "The remaining notes are on the crystal's structure and ground state.", "In our tests on oxides, the gap in r²SCAN with a U missed measured ones by 0.5 eV on average, and was about as often too wide as too narrow.", "r²SCAN+U can choose the wrong magnetic order, or give one to a crystal that really has none.", "With a U, an order of the d orbitals can distort a crystal far more than it really does."], "caution": "The crystal's structure or ground state is in some doubt; see the notes after the results.", "values": {"mean_charges_e": {"Ca": 1.61, "Mn": 1.86, "Sb": 3.04, "O": -1.35}, "mean_basin_volumes_Å3": {"Ca": 11.4, "Mn": 7.9, "Sb": 8.8, "O": 13.0}}, "structure": {"cell": {"a": 5.502, "b": 5.645, "c": 7.571, "alpha": 89.55, "beta": 89.61, "gamma": 85.87}, "sites": [["Ca", "2i", 0.0019, 0.5518, 0.2499], ["Ca", "2i", 0.484, 0.0515, 0.2489], ["Mn", "1a", 0, 0, 0], ["Mn", "1h", 0.5, 0.5, 0.5], ["Sb", "1b", 0, 0, 0.5], ["Sb", "1e", 0.5, 0.5, 0], ["O", "2i", 0.0932, 0.0289, 0.7539], ["O", "2i", 0.1835, 0.2775, 0.451], ["O", "2i", 0.2188, 0.3148, 0.0437], ["O", "2i", 0.2967, 0.8024, 0.0467], ["O", "2i", 0.3032, 0.7926, 0.4496], ["O", "2i", 0.4086, 0.5342, 0.7453]], "relaxed_in": "r²SCAN+U (U = 1.7 eV on Mn)", "starting_structure": "a calculated one from the Alexandria database"}, "ground_state": {"method": "r²SCAN+U", "program": "our DFT code", "energy_above_hull_meV_per_atom": 1, "magnetic_order": "ferromagnetic", "kind_of_order_is_decided_in_this_method": false}, "notes_on_the_results": {"notes": ["The remaining notes are on the crystal's structure and ground state.", "The crystal's relaxation began in space group P2_1/c with 20 atoms in the primitive cell, and didn't keep that symmetry.", "The magnetic order is undecided, since an order that lay near or below parallel spins in rougher runs has no final run on this structure.", "The gap depends on the magnetic order: on the k-points of the final runs in r²SCAN+U, an order with opposed spins at +1.0 meV per Mn has a gap about 0.5 eV wider than the given order's."]}, "run_times": {"this_property": ["Our DFT code, r²SCAN+U single point with Bader charges (40 atoms, 96 k-points, spin-polarised): 2.5 min on 16 vCPUs (AMD EPYC)."]}}